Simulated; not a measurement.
{"pair": "Tc–Ta", "atomic_numbers": [43, 73], "series": ["Short-range repulsion between Tc and another atom", "Short-range repulsion between Ta and another atom"], "about": "The energy of two neutral atoms as they're pushed together, over that of the separate atoms in the same method. It sets how an ion scatters and slows in plasma etching, sputtering and implantation. Each value is that of the lowest electronic state found with the nuclei at rest. A real collision can be too fast to stay in that state, and can eject electrons, and in a solid the neighbours change the last few eV.", "method": "All-electron calculations in PySCF, spin-unrestricted, with scalar relativity (spin-free X2C), Gaussian nuclei, density fitting and no spin–orbit coupling. The basis is Dyall's uncontracted all-electron triple-zeta one, to which we added even-tempered diffuse functions, and d and f functions in its gaps. It has no counterpoise correction. Of the functionals, r²SCAN is the main one, and only ωB97M-V has a term for dispersion.", "search": "At each distance r²SCAN searched the spins and the numbers of filled σ, π, δ and φ orbitals, in the like double-zeta basis, with real orbitals and the symmetry C2v. It moved one electron at a time, tried the neighbouring distances' configurations and orbitals, and tried opposite spins on the two atoms. The other methods ranked up to twelve of its configurations within 2 eV of its lowest, in that basis. Its own lowest few and each of theirs were then run in the triple-zeta basis, where each method gives its lowest. They all start from r²SCAN's orbitals, so they can miss a state that it puts higher or lacks, as where Hartree–Fock would part the two spins further, or slide into another of the same symmetry. No solution's stability was tested, so one may be a saddle point, and too high. For each free atom, up to eight within 2 eV were run in every method. A d-block atom was also run from every high-spin filling of its s and d orbitals, and of their hybrids. Under about 100 eV, Hartree–Fock then made a like search of its own for the pair, and gives the lower of its two results. MP2 and CCSD(T) weren't run on that search's states. Since r²SCAN doesn't keep Tc's d⁵s², every method, with MP2 and CCSD(T), was also run under about 15 eV from the free atoms' Hartree–Fock orbitals, with Tc in that state and any spins opposed, and gives its lowest result.", "correlated_methods": "CCSD(T) is unrestricted MP2 in the triple-zeta basis, plus the difference between CCSD(T) and MP2 in the double-zeta one, without its highest empty orbitals. For the pair it's the lowest over the configurations that are lowest in r²SCAN, ωB97M-V or MP2. A run with an amplitude over 0.6 has broken down, and isn't counted, for the pair or for an atom. CCSD(T) also needs the same Hartree–Fock determinant in both bases. So under 100 eV it isn't given where a jump in the difference between their MP2 correlation energies suggests otherwise, as at about 0.2% of points. MP2 and CCSD(T) correlate the outer 38 of the 116 electrons, and are given only at distances where a gap still lies between those and the rest. In MP2 tests of four heavy pairs that freeze shallow shells, that raised the repulsion by up to 4% at 20 to 110 eV, and by up to 16% at a few eV.", "formulas": "ZBL, Kr–C and Molière aren't calculations of this pair. They're the general screened Coulomb formulas that simulators of sputtering and implantation use, with the last two on Firsov's screening length, as in SDTrimSP's manual (Mutzke et al., report IPP 2019-02).", "numerical_checks": "A sample of 89 pairs was searched again, about twice as widely. Atoms with open d shells are the hardest to search, and there is one such atom in 39 of those pairs, and two in 14. Of the sample's 1845 distances, the second search was over 0.05 eV lower at 5 (at worst by 0.08 eV, for Mg–La at 2.2 Å, or 4% of its energy of 2.11 eV), and the first at 4 (at worst by 0.12 eV, for Br–Zr at 2 Å, or 7.1% of its energy of -1.67 eV). At 24 test geometries of 12 pairs, a much finer grid, exact integrals on the same density, and dropping fewer nearly dependent functions each moved r²SCAN's repulsion by at most 0.004 eV, and at most 0.7%.", "lab_check": "This sort of pair hasn't been checked against measurements, which we have only for pairs of noble gases. Pairs of noble gases missed our check against 26 curves of 14 pairs, which were fitted to the scattering of fast beams between 1954 and 1974, and mostly come from one review (Leonas, Sov. Phys. Usp. 15, 266 (1973)). At the middles of those curves, from 0.4 to 78 eV, r²SCAN's closest approach is off by a mean 5.4% (the mark was 5%, the signed mean is +3.7% and the worst 13%), CCSD(T)'s by 5.4% and the ZBL formula's by 9.7%. In its changes between pairs, of a mean 0.61 Å, r²SCAN is off by 21% (the mark was a third), with the right sign in 219 of the 222 over 0.1 Å.", "doubts": ["All the methods lack spin–orbit coupling, which is strong in Ta. In rough tests of six pairs with W, Pt, Pb or Bi (smeared r²SCAN without spin, in the double-zeta basis), it raised the repulsion by 8 to 48% at 2 to 5 eV, and moved it by up to 5% near 35 eV, and by at most 0.6% over 200 eV. So the last few eV are probably too low, and the free atom's spin needn't be the real one's.", "Some of these results are doubtful; see the notes after them."], "free_atoms_in_r²SCAN": {"Tc": {"spin": 5, "highest_filled_level_eV": -3.62}, "Ta": {"spin": 3, "highest_filled_level_eV": -4.72}}, "energies_eV": [{"distance_Å": 0.35, "r²SCAN": 10470.7, "LDA": 10447.8, "PBE0": 10465.2, "ωB97M-V": 10470.4, "Hartree–Fock": 10480.6, "ZBL": 11466.3, "Kr–C": 10285.2, "Molière": 11791.1}, {"distance_Å": 0.4, "r²SCAN": 7164.8, "LDA": 7145.5, "PBE0": 7160.3, "ωB97M-V": 7165.0, "Hartree–Fock": 7172.6, "ZBL": 7876.3, "Kr–C": 6994.9, "Molière": 8389.3}, {"distance_Å": 0.45, "r²SCAN": 5003.6, "LDA": 4987.8, "PBE0": 4999.9, "ωB97M-V": 5003.4, "Hartree–Fock": 5009.9, "ZBL": 5564.2, "Kr–C": 4887.2, "Molière": 6093.7}, {"distance_Å": 0.5, "r²SCAN": 3512.7, "LDA": 3500.3, "PBE0": 3509.8, "ωB97M-V": 3512.6, "Hartree–Fock": 3515.9, "ZBL": 4021.0, "Kr–C": 3491.5, "Molière": 4494.1}, {"distance_Å": 0.6, "r²SCAN": 1851.9, "LDA": 1843.2, "PBE0": 1850.5, "ωB97M-V": 1852.5, "Hartree–Fock": 1855.9, "ZBL": 2213.4, "Kr–C": 1878.8, "Molière": 2524.8}, {"distance_Å": 0.7, "r²SCAN": 1050.5, "LDA": 1043.5, "PBE0": 1049.7, "ωB97M-V": 1051.1, "Hartree–Fock": 1055.4, "ZBL": 1284.5, "Kr–C": 1066.2, "Molière": 1462.1}, {"distance_Å": 0.8, "r²SCAN": 611.2, "LDA": 605.3, "PBE0": 610.7, "ωB97M-V": 612.0, "Hartree–Fock": 617.1, "ZBL": 775.3, "Kr–C": 628.5, "Molière": 864.8}, {"distance_Å": 0.9, "r²SCAN": 357.2, "LDA": 352.3, "PBE0": 357.0, "ωB97M-V": 358.0, "Hartree–Fock": 363.5, "ZBL": 482.9, "Kr–C": 380.7, "Molière": 519.8}, {"distance_Å": 1.0, "r²SCAN": 209.8, "LDA": 205.6, "PBE0": 209.7, "ωB97M-V": 210.6, "Hartree–Fock": 216.2, "ZBL": 308.8, "Kr–C": 235.3, "Molière": 316.3}, {"distance_Å": 1.1, "r²SCAN": 123.2, "LDA": 119.5, "PBE0": 123.3, "ωB97M-V": 124.1, "Hartree–Fock": 129.7, "ZBL": 202.1, "Kr–C": 147.6, "Molière": 194.5}, {"distance_Å": 1.2, "r²SCAN": 71.33, "LDA": 67.85, "PBE0": 71.39, "ωB97M-V": 72.23, "Hartree–Fock": 77.9, "MP2": 68.53, "CCSD(T)": 71.58, "ZBL": 135.1, "Kr–C": 93.66, "Molière": 120.6}, {"distance_Å": 1.3, "r²SCAN": 39.67, "LDA": 36.29, "PBE0": 39.76, "ωB97M-V": 40.6, "Hartree–Fock": 46.5, "MP2": 36.7, "CCSD(T)": 39.89, "ZBL": 91.97, "Kr–C": 59.96, "Molière": 75.25}, {"distance_Å": 1.4, "r²SCAN": 20.29, "LDA": 16.94, "PBE0": 20.42, "ωB97M-V": 21.27, "Hartree–Fock": 27.49, "MP2": 17.03, "CCSD(T)": 20.46, "ZBL": 63.71, "Kr–C": 38.67, "Molière": 47.25}, {"distance_Å": 1.5, "r²SCAN": 8.562, "LDA": 5.232, "PBE0": 8.759, "ωB97M-V": 9.624, "Hartree–Fock": 16.25, "MP2": 5.041, "CCSD(T)": 8.708, "ZBL": 44.82, "Kr–C": 25.08, "Molière": 29.82}, {"distance_Å": 1.6, "r²SCAN": 1.656, "LDA": -1.636, "PBE0": 1.939, "ωB97M-V": 2.826, "Hartree–Fock": 9.769, "MP2": -3.096, "CCSD(T)": 1.625, "ZBL": 31.97, "Kr–C": 16.35, "Molière": 18.91}, {"distance_Å": 1.8, "r²SCAN": -4.153, "LDA": -7.387, "PBE0": -3.703, "ωB97M-V": -2.734, "Hartree–Fock": 3.622, "MP2": -9.615, "CCSD(T)": -4.213, "ZBL": 16.86, "Kr–C": 7.033, "Molière": 7.685}, {"distance_Å": 2.0, "r²SCAN": -5.042, "LDA": -8.184, "PBE0": -4.55, "ωB97M-V": -3.451, "Hartree–Fock": 1.29, "MP2": -4.964, "CCSD(T)": -4.431, "ZBL": 9.246, "Kr–C": 3.064, "Molière": 3.163}], "closest_approach": {"about": "The turning point of a head-on collision with that energy in the centre-of-mass frame, by interpolating each method's energies.", "values": [{"energy_eV": 1, "distance_Å": {"r²SCAN": 1.614, "LDA": 1.554, "PBE0": 1.621, "ωB97M-V": 1.641, "MP2": 1.543, "CCSD(T)": 1.613, "ZBL": 2.818, "Kr–C": 2.273, "Molière": 2.263}, "formulas'_errors_in_%_of_r²SCAN's_distance": {"ZBL": 74.6, "Kr–C": 40.9, "Molière": 40.2}, "of_the_methods_but_Hartree–Fock": {"spread_in_%_of_r²SCAN's_distance": 6.1, "against_ZBL": "all stop the atoms closer together"}}, {"energy_eV": 3, "distance_Å": {"r²SCAN": 1.575, "LDA": 1.527, "PBE0": 1.579, "ωB97M-V": 1.596, "Hartree–Fock": 1.837, "MP2": 1.521, "CCSD(T)": 1.575, "ZBL": 2.401, "Kr–C": 2.005, "Molière": 2.012}, "formulas'_errors_in_%_of_r²SCAN's_distance": {"ZBL": 52.5, "Kr–C": 27.3, "Molière": 27.8}, "of_the_methods_but_Hartree–Fock": {"spread_in_%_of_r²SCAN's_distance": 4.8, "against_ZBL": "all stop the atoms closer together"}}, {"energy_eV": 10, "distance_Å": {"r²SCAN": 1.484, "LDA": 1.453, "PBE0": 1.486, "ωB97M-V": 1.496, "Hartree–Fock": 1.595, "MP2": 1.453, "CCSD(T)": 1.486, "ZBL": 1.973, "Kr–C": 1.716, "Molière": 1.741}, "formulas'_errors_in_%_of_r²SCAN's_distance": {"ZBL": 32.9, "Kr–C": 15.6, "Molière": 17.3}, "of_the_methods_but_Hartree–Fock": {"spread_in_%_of_r²SCAN's_distance": 2.9, "against_ZBL": "all stop the atoms closer together"}}, {"energy_eV": 30, "distance_Å": {"r²SCAN": 1.344, "LDA": 1.327, "PBE0": 1.344, "ωB97M-V": 1.349, "Hartree–Fock": 1.383, "MP2": 1.329, "CCSD(T)": 1.345, "ZBL": 1.619, "Kr–C": 1.458, "Molière": 1.499}, "formulas'_errors_in_%_of_r²SCAN's_distance": {"ZBL": 20.5, "Kr–C": 8.5, "Molière": 11.5}, "of_the_methods_but_Hartree–Fock": {"spread_in_%_of_r²SCAN's_distance": 1.6, "against_ZBL": "all stop the atoms closer together"}}, {"energy_eV": 100, "distance_Å": {"r²SCAN": 1.139, "LDA": 1.132, "PBE0": 1.139, "ωB97M-V": 1.14, "Hartree–Fock": 1.151, "ZBL": 1.278, "Kr–C": 1.185, "Molière": 1.239}, "formulas'_errors_in_%_of_r²SCAN's_distance": {"ZBL": 12.2, "Kr–C": 4.1, "Molière": 8.8}, "of_the_methods_but_Hartree–Fock": {"spread_in_%_of_r²SCAN's_distance": 0.7, "against_ZBL": "all stop the atoms closer together"}}, {"energy_eV": 300, "distance_Å": {"r²SCAN": 0.933, "LDA": 0.93, "PBE0": 0.933, "ωB97M-V": 0.933, "Hartree–Fock": 0.937, "ZBL": 1.007, "Kr–C": 0.949, "Molière": 1.011}, "formulas'_errors_in_%_of_r²SCAN's_distance": {"ZBL": 7.9, "Kr–C": 1.7, "Molière": 8.4}, "of_the_methods_but_Hartree–Fock": {"spread_in_%_of_r²SCAN's_distance": 0.4, "against_ZBL": "all stop the atoms closer together"}}, {"energy_eV": 1000, "distance_Å": {"r²SCAN": 0.709, "LDA": 0.708, "PBE0": 0.709, "ωB97M-V": 0.709, "Hartree–Fock": 0.71, "ZBL": 0.749, "Kr–C": 0.712, "Molière": 0.772}, "formulas'_errors_in_%_of_r²SCAN's_distance": {"ZBL": 5.6, "Kr–C": 0.4, "Molière": 8.9}, "of_the_methods_but_Hartree–Fock": {"spread_in_%_of_r²SCAN's_distance": 0.2, "against_ZBL": "all stop the atoms closer together"}}, {"energy_eV": 3000, "distance_Å": {"r²SCAN": 0.523, "LDA": 0.523, "PBE0": 0.523, "ωB97M-V": 0.523, "Hartree–Fock": 0.524, "ZBL": 0.548, "Kr–C": 0.524, "Molière": 0.569}, "formulas'_errors_in_%_of_r²SCAN's_distance": {"ZBL": 4.7, "Kr–C": 0.0, "Molière": 8.8}, "of_the_methods_but_Hartree–Fock": {"spread_in_%_of_r²SCAN's_distance": 0.1, "against_ZBL": "all stop the atoms closer together"}}]}, "momentum_transfer_cross_section": {"about": "The classical scattering integral of 1 − cos θ over the impact area, at that energy in the centre-of-mass frame, by our own quadrature. A calculated curve counts only where it's positive, so the pair's attraction is left out. The nuclear stopping is the energy that the moving atom loses to one at rest, integrated over the impact area, and so is that area times half its loss in a head-on collision. It's for the elements' mean masses, and leaves out electronic stopping.", "values": [{"energy_eV": 100, "area_Å²": {"r²SCAN": 4.58, "LDA": 4.52, "PBE0": 4.58, "ωB97M-V": 4.59, "ZBL": 5.9, "Kr–C": 5.0, "Molière": 5.4}, "formulas'_errors_in_%_of_r²SCAN's_area": {"ZBL": 28.9, "Kr–C": 9.2, "Molière": 17.9}, "nuclear_stopping": {"Tc on Ta": {"energy_in_the_laboratory_eV": 154, "eV_Å²": {"r²SCAN": 321.0, "ZBL": 414.0}}, "Ta on Tc": {"energy_in_the_laboratory_eV": 285, "eV_Å²": {"r²SCAN": 594.0, "ZBL": 765.0}}}}, {"energy_eV": 300, "area_Å²": {"r²SCAN": 3.16, "LDA": 3.14, "PBE0": 3.16, "ωB97M-V": 3.16, "ZBL": 3.73, "Kr–C": 3.29, "Molière": 3.68}, "formulas'_errors_in_%_of_r²SCAN's_area": {"ZBL": 18.1, "Kr–C": 4.2, "Molière": 16.5}, "nuclear_stopping": {"Tc on Ta": {"energy_in_the_laboratory_eV": 462, "eV_Å²": {"r²SCAN": 665.0, "ZBL": 785.0}}, "Ta on Tc": {"energy_in_the_laboratory_eV": 854, "eV_Å²": {"r²SCAN": 1230.0, "ZBL": 1450.0}}}}, {"energy_eV": 1000, "area_Å²": {"r²SCAN": 1.9, "LDA": 1.89, "PBE0": 1.9, "ωB97M-V": 1.9, "ZBL": 2.12, "Kr–C": 1.91, "Molière": 2.23}, "formulas'_errors_in_%_of_r²SCAN's_area": {"ZBL": 11.9, "Kr–C": 0.9, "Molière": 17.3}, "nuclear_stopping": {"Tc on Ta": {"energy_in_the_laboratory_eV": 1541, "eV_Å²": {"r²SCAN": 1330.0, "ZBL": 1490.0}}, "Ta on Tc": {"energy_in_the_laboratory_eV": 2848, "eV_Å²": {"r²SCAN": 2460.0, "ZBL": 2750.0}}}}, {"energy_eV": 3000, "area_Å²": {"r²SCAN": 1.07, "LDA": 1.07, "PBE0": 1.07, "ωB97M-V": 1.07, "ZBL": 1.18, "Kr–C": 1.07, "Molière": 1.27}, "formulas'_errors_in_%_of_r²SCAN's_area": {"ZBL": 10.1, "Kr–C": 0.3, "Molière": 19.0}, "nuclear_stopping": {"Tc on Ta": {"energy_in_the_laboratory_eV": 4623, "eV_Å²": {"r²SCAN": 2260.0, "ZBL": 2480.0}}, "Ta on Tc": {"energy_in_the_laboratory_eV": 8544, "eV_Å²": {"r²SCAN": 4170.0, "ZBL": 4590.0}}}}]}, "electronic_states": {"about": "In r²SCAN. The screening is the energy as a share of the bare nuclei's repulsion. The spin is the excess of electrons with one spin over those with the other, or 2S. Where S² is well over S(S + 1), the determinant mixes several spin states, and its spin needn't be the true ground state's. Other methods' spins are given where their lowest configuration's differs. A dipole is positive if the second atom's end is. The next configuration's energy is over the lowest's, and is given only where one that was run lies within 1 eV. It has to differ in its numbers of σ, π, δ or φ electrons, or of doubly filled orbitals.", "values": [{"distance_Å": 0.35, "screening": 0.0811, "electrons": "40 σ, 48 π, 24 δ, 4 φ", "spin": 0, "S²": 0.0, "highest_filled_level_eV": -5.71, "dipole_D": -0.09, "starts_tried": 13}, {"distance_Å": 0.4, "screening": 0.0634, "electrons": "41 σ, 48 π, 23 δ, 4 φ", "spin": 2, "S²": 2.01, "highest_filled_level_eV": -2.34, "dipole_D": -0.65, "spin_in_other_methods": {"Hartree–Fock": 4}, "next_configuration_eV": 0.6, "starts_tried": 23}, {"distance_Å": 0.45, "screening": 0.0498, "electrons": "43 σ, 48 π, 21 δ, 4 φ", "spin": 2, "S²": 2.01, "highest_filled_level_eV": -3.03, "dipole_D": -0.84, "next_configuration_eV": 0.34, "starts_tried": 20}, {"distance_Å": 0.5, "screening": 0.0389, "electrons": "42 σ, 50 π, 20 δ, 4 φ", "spin": 2, "S²": 2.01, "highest_filled_level_eV": -2.87, "dipole_D": -0.64, "next_configuration_eV": 0.31, "starts_tried": 19}, {"distance_Å": 0.6, "screening": 0.0246, "electrons": "42 σ, 50 π, 20 δ, 4 φ", "spin": 2, "S²": 2.0, "highest_filled_level_eV": -2.69, "dipole_D": 0.69, "next_configuration_eV": 0.23, "starts_tried": 18}, {"distance_Å": 0.7, "screening": 0.0163, "electrons": "44 σ, 48 π, 20 δ, 4 φ", "spin": 2, "S²": 2.0, "highest_filled_level_eV": -2.95, "dipole_D": 0.12, "next_configuration_eV": 0.04, "starts_tried": 17}, {"distance_Å": 0.8, "screening": 0.0108, "electrons": "44 σ, 48 π, 20 δ, 4 φ", "spin": 0, "S²": 0.79, "highest_filled_level_eV": -3.26, "dipole_D": -0.24, "next_configuration_eV": 0.23, "starts_tried": 12}, {"distance_Å": 0.9, "screening": 0.00711, "electrons": "44 σ, 48 π, 20 δ, 4 φ", "spin": 0, "S²": 0.53, "highest_filled_level_eV": -3.41, "dipole_D": 0.04, "next_configuration_eV": 0.37, "starts_tried": 10}, {"distance_Å": 1.0, "screening": 0.00464, "electrons": "44 σ, 48 π, 20 δ, 4 φ", "spin": 0, "S²": 0.45, "highest_filled_level_eV": -3.49, "dipole_D": 0.16, "next_configuration_eV": 0.47, "starts_tried": 8}, {"distance_Å": 1.1, "screening": 0.003, "electrons": "44 σ, 48 π, 20 δ, 4 φ", "spin": 0, "S²": 0.46, "highest_filled_level_eV": -3.56, "dipole_D": 0.11, "next_configuration_eV": 0.48, "starts_tried": 8}, {"distance_Å": 1.2, "screening": 0.00189, "electrons": "44 σ, 48 π, 20 δ, 4 φ", "spin": 0, "S²": 0.48, "highest_filled_level_eV": -3.66, "dipole_D": 0.02, "next_configuration_eV": 0.48, "starts_tried": 21}, {"distance_Å": 1.3, "screening": 0.00114, "electrons": "44 σ, 48 π, 20 δ, 4 φ", "spin": 0, "S²": 0.44, "highest_filled_level_eV": -3.73, "dipole_D": -0.09, "next_configuration_eV": 0.52, "starts_tried": 29}, {"distance_Å": 1.4, "screening": 0.000628, "electrons": "44 σ, 48 π, 20 δ, 4 φ", "spin": 0, "S²": 0.35, "highest_filled_level_eV": -3.83, "dipole_D": -0.34, "next_configuration_eV": 0.62, "starts_tried": 29}, {"distance_Å": 1.5, "screening": 0.000284, "electrons": "44 σ, 48 π, 20 δ, 4 φ", "spin": 0, "S²": 0.17, "highest_filled_level_eV": -3.97, "dipole_D": -0.79, "next_configuration_eV": 0.81, "starts_tried": 29}, {"distance_Å": 1.6, "screening": 5.86e-05, "electrons": "44 σ, 48 π, 20 δ, 4 φ", "spin": 0, "S²": 0.0, "highest_filled_level_eV": -4.17, "dipole_D": -1.23, "starts_tried": 29}, {"distance_Å": 1.8, "screening": -0.000165, "electrons": "44 σ, 48 π, 20 δ, 4 φ", "spin": 0, "S²": 0.0, "highest_filled_level_eV": -4.62, "dipole_D": -1.06, "starts_tried": 28}, {"distance_Å": 2.0, "screening": -0.000223, "electrons": "44 σ, 48 π, 20 δ, 4 φ", "spin": 0, "S²": 0.78, "highest_filled_level_eV": -3.83, "dipole_D": -0.39, "spin_in_other_methods": {"MP2": 2}, "next_configuration_eV": 0.81, "starts_tried": 32}]}, "convergence_with_the_basis": [{"distance_Å": 0.5, "r²SCAN_eV": {"double_zeta": 3536.2, "triple_zeta": 3512.7, "quadruple_zeta": 3505.6}, "triple_over_quadruple_in_%": 0.2}, {"distance_Å": 0.9, "r²SCAN_eV": {"double_zeta": 361.6, "triple_zeta": 357.2, "quadruple_zeta": 354.4}, "triple_over_quadruple_in_%": 0.8}, {"distance_Å": 1.3, "r²SCAN_eV": {"double_zeta": 40.51, "triple_zeta": 39.67, "quadruple_zeta": 39.14}, "triple_over_quadruple_in_%": 1.4}, {"distance_Å": 1.6, "r²SCAN_eV": {"double_zeta": 1.931, "triple_zeta": 1.656, "quadruple_zeta": 1.544}, "triple_over_quadruple_in_%": 7.3}], "against_VASP": {"about": "How close VASP's PAW files can come. These are other runs than those above: r²SCAN without spin and with Fermi smearing of 0.3 eV, for the pair and its atoms, so that both codes treat spin and occupations alike. The values are free energies. VASP had its PBE-made files, a cubic box of 11 Å and the stated cutoff. Its error is against PySCF with all electrons, and includes those of its frozen cores, its overlapping spheres, its cutoff and its box, and that of PySCF's basis. The box's reached 3.5% in tests with Cs, at 3 eV. VASP's error is given as a percentage only where the all-electron repulsion is over 3 eV. A null is a run that didn't converge or finish, as VASP's may not where its spheres overlap far.", "values": [{"distance_Å": 1.1, "all_electrons_eV": 119.6, "VASP_eV": {"Tc and Ta at 400 eV": 6.488, "Tc_pv and Ta_pv at 400 eV": 123.5, "Tc_sv_GW and Ta_sv_GW at 900 eV": 130.0}, "error_in_%": {"Tc and Ta at 400 eV": -94.6, "Tc_pv and Ta_pv at 400 eV": 3.2, "Tc_sv_GW and Ta_sv_GW at 900 eV": 8.6}}, {"distance_Å": 1.2, "all_electrons_eV": 67.73, "VASP_eV": {"Tc and Ta at 400 eV": -3.149, "Tc_pv and Ta_pv at 400 eV": 71.72, "Tc_sv_GW and Ta_sv_GW at 900 eV": 75.0}, "error_in_%": {"Tc and Ta at 400 eV": -104.6, "Tc_pv and Ta_pv at 400 eV": 5.9, "Tc_sv_GW and Ta_sv_GW at 900 eV": 10.7}}, {"distance_Å": 1.3, "all_electrons_eV": 36.09, "VASP_eV": {"Tc and Ta at 400 eV": -8.651, "Tc_pv and Ta_pv at 400 eV": 38.63, "Tc_sv_GW and Ta_sv_GW at 900 eV": 40.22}, "error_in_%": {"Tc and Ta at 400 eV": -124.0, "Tc_pv and Ta_pv at 400 eV": 7.0, "Tc_sv_GW and Ta_sv_GW at 900 eV": 11.4}}, {"distance_Å": 1.4, "all_electrons_eV": 16.71, "VASP_eV": {"Tc and Ta at 400 eV": -11.34, "Tc_pv and Ta_pv at 400 eV": 18.03, "Tc_sv_GW and Ta_sv_GW at 900 eV": 18.79}, "error_in_%": {"Tc and Ta at 400 eV": -167.8, "Tc_pv and Ta_pv at 400 eV": 7.9, "Tc_sv_GW and Ta_sv_GW at 900 eV": 12.5}}, {"distance_Å": 1.5, "all_electrons_eV": 4.988, "VASP_eV": {"Tc and Ta at 400 eV": -12.26, "Tc_pv and Ta_pv at 400 eV": 5.632, "Tc_sv_GW and Ta_sv_GW at 900 eV": 5.983}, "error_in_%": {"Tc and Ta at 400 eV": -345.8, "Tc_pv and Ta_pv at 400 eV": 12.9, "Tc_sv_GW and Ta_sv_GW at 900 eV": 20.0}}, {"distance_Å": 1.6, "all_electrons_eV": -1.901, "VASP_eV": {"Tc and Ta at 400 eV": -12.25, "Tc_pv and Ta_pv at 400 eV": -1.542, "Tc_sv_GW and Ta_sv_GW at 900 eV": -1.42}}, {"distance_Å": 1.8, "all_electrons_eV": -7.703, "VASP_eV": {"Tc and Ta at 400 eV": -11.18, "Tc_pv and Ta_pv at 400 eV": -7.519, "Tc_sv_GW and Ta_sv_GW at 900 eV": -7.586}}, {"distance_Å": 2.0, "all_electrons_eV": -8.605, "VASP_eV": {"Tc and Ta at 400 eV": -9.681, "Tc_pv and Ta_pv at 400 eV": -8.53, "Tc_sv_GW and Ta_sv_GW at 900 eV": -8.578}}, {"distance_Å": 2.2, "all_electrons_eV": -7.76, "VASP_eV": {"Tc and Ta at 400 eV": -8.054, "Tc_pv and Ta_pv at 400 eV": -7.733, "Tc_sv_GW and Ta_sv_GW at 900 eV": -7.74}}, {"distance_Å": 2.4, "all_electrons_eV": -6.421, "VASP_eV": {"Tc and Ta at 400 eV": -6.473, "Tc_pv and Ta_pv at 400 eV": -6.399, "Tc_sv_GW and Ta_sv_GW at 900 eV": -6.394}}]}, "notes_on_the_results": {"doubts": ["r²SCAN's lowest free Tc atom has a hybrid of s and dz², where Hartree–Fock's and CCSD(T)'s is d⁵s². So their curves end in unlike atoms, and r²SCAN's last few eV are less sure, as are the formulas' errors against them.", "At 1.3, 1.4, 1.5, 2 Å a coupled-cluster amplitude is over 0.25, so one determinant describes the pair poorly, and MP2 and CCSD(T) are less sure there.", "At 1.4, 1.5, 1.6, 1.8 Å MP2 is over 1.5 eV and over 10% from CCSD(T), so its second order isn't enough there."]}, "run_times": ["a free atom's levels in PySCF, in r²SCAN and then Hartree–Fock, to choose its frozen core, 2 runs (1 atoms): 6 to 37 s each on 16 vCPUs (AMD EPYC).", "all-electron runs of a free atom in PySCF: a search of its configurations in r²SCAN, and then LDA, PBE0, ωB97M-V, Hartree–Fock, MP2 and CCSD(T), 2 runs (1 atoms): 136 to 388 s each on 16 vCPUs (AMD EPYC, Intel Xeon).", "all-electron runs of the pair at each distance in PySCF: a search of its configurations in r²SCAN, and then LDA, PBE0, ωB97M-V, Hartree–Fock, MP2 and CCSD(T) (2 atoms): 11,843 s on 32 vCPUs (AMD EPYC).", "a search of the pair's configurations, in all-electron Hartree–Fock in PySCF (2 atoms): 4,954 s on 32 vCPUs (Intel Xeon).", "all-electron runs of a free atom in PySCF, from each high-spin filling of its s and d orbitals: r²SCAN, LDA, PBE0, ωB97M-V, Hartree–Fock, MP2 and CCSD(T), 2 runs (1 atoms): 281 to 411 s each on 16 vCPUs (AMD EPYC, Intel Xeon).", "all-electron runs of the pair in PySCF, in each method, from its free atoms' Hartree–Fock orbitals (2 atoms): 3,729 s on 16 vCPUs (AMD EPYC).", "all-electron r²SCAN single points without spin in PySCF, of the pair and its atoms (2 atoms): 532 s on 16 vCPUs (AMD EPYC)."]}